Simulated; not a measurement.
{"formula": "Pd3Sn2P", "space_group": "Cmc2_1", "property": "orbital make-up of the electronic states", "method": {"name": "r²SCAN, with Löwdin's projections of the states", "program": "our DFT code", "known_error": "In our tests on 61 crystals, our DFT code and VASP agreed within 0.05 eV on a centre and 1 point on a share nine times in ten, but another choice of orbitals often changes a share by 10 to 60% of itself, and typically moves a centre by 0.1 eV, or by 0.3 for an early metal's d and 0.7 for a metal's p."}, "notes": ["Our DFT code projects the states on free atoms' orbitals, made orthogonal by Löwdin's method, and our own script averages over energy, so counts and shares are approximate.", "A shell's centre is the mean energy of the middle 80% of its filled states, over all its element's atoms, and its marks are the means around their 10% and 90% points. Its count includes its share of the bonds, so a formally empty shell has one too.", "Energies are from the Fermi level, and states are counted down to −12 eV, or −17 for Sn 5s, Sn 5p and P 3p. A shell may have gaps between its marks, so its centre is a mean and needn't be a level. Weight in a distant band can pull a mark far out, and the centre too.", "Densities of states are of both spins, and are converged to about 5%, except beside narrow peaks and in dips. Those at the Fermi level are averaged over about 0.1 eV, so beside a steep edge they take in its tail.", "The rest of the states lies in shells that aren't named, such as most elements' outer s, or in no orbital, as between the atoms. Most metals' empty p shells aren't projected on, so their neighbours' counts and shares take in part of that weight.", "These states are calculated without spin–orbit coupling, which would split Sn 5p."], "structure": {"cell": {"a": 11.59, "b": 6.722, "c": 5.612}, "sites": [["Pd", "4a", 0, 0.0501, 0], ["Pd", "8b", 0.1239, 0.4528, 0.0163], ["Sn", "8b", 0.1763, 0.1683, 0.7007], ["P", "4a", 0, 0.2977, 0.3107]], "relaxed_in": "r²SCAN", "starting_structure": "a calculated one from the Alexandria database"}, "values": {"filled_shells": {"Pd 4d": {"electrons_per_atom": 9.2, "centre_eV": -3.81, "lower_mark_eV": -5.7, "upper_mark_eV": -2.1}, "Sn 5s": {"electrons_per_atom": 1.5, "centre_eV": -7.35, "lower_mark_eV": -9.5, "upper_mark_eV": -1.8}, "Sn 5p": {"electrons_per_atom": 2.4, "centre_eV": -3.53, "lower_mark_eV": -7.2, "upper_mark_eV": -0.8}, "P 3p": {"electrons_per_atom": 3.5, "centre_eV": -4.54, "lower_mark_eV": -7.0, "upper_mark_eV": -1.0}}, "states_at_the_fermi_level_per_eV_per_atom": 0.3, "mean_states_per_eV_per_atom_in_ranges_from_the_fermi_level": {"−1.5 to 0 eV": 0.41, "−0.3 to 0 eV": 0.26, "0 to 0.3 eV": 0.35, "0 to 1.5 eV": 0.36}, "shares_at_the_fermi_level_percent": {"Pd 4d": 33, "Sn 5p": 30, "P 3p": 18, "Sn 5s": 11, "the rest": 9}, "states_at_the_fermi_level_per_eV_per_atom_of_its_element": {"Pd 4d": 0.2, "Sn 5s": 0.097, "Sn 5p": 0.27, "P 3p": 0.33}}, "ground_state": {"method": "r²SCAN", "program": "our DFT code", "energy_above_hull_meV_per_atom": 41, "magnetic_order": "none"}, "notes_on_the_results": {"notes": ["Within 1.5 eV of the Fermi level the density of states, per eV and atom and averaged over about 0.1 eV, is highest (0.57) at −0.90 eV. Within 1.5 eV of the Fermi level it is lowest (0.25) at −0.20 eV."]}, "run_times": {"this_property": ["Our DFT code, r²SCAN single point with density of states (12 atoms, 252 k-points, 12×12×12 k-mesh for the density of states): 70 s on 16 vCPUs (AMD EPYC)."]}}